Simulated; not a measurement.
{"material": "amorphous SiO₂/largely crystalline HfO₂ with an oxide layer of 75% Mg and 25% Ta", "family": "dipole layers between amorphous silica and largely crystalline hafnia", "design": {"dopant": "Mg", "codopant": "Ta", "share": 25}, "added_cations_1e14_per_cm2": {"Mg": 5.44, "Ta": 1.81}, "method": "Learned potentials made this structure. NEP89 quenched the two films, and PET-MAD relaxed them, and then, with every mass set to 25 u, melted the middle of the stack at 5000 K, held it at 3200 K for 4.5 ps, cooled it to 1400 K in 9 ps and then to 100 K, and relaxed it. r²SCAN at 500 eV (PAW, Γ point, dipole correction) then relaxed it for up to 12 steps, towards 0.12 eV/Å. Atoms tagged 0 stayed where the potentials put them, and those tagged 2 moved as one body. The undoped stacks' and crystalline oxides' values were calculated beforehand in the DFT code, with the same PAW files. A threshold shift is the vacuum step of a blank, which is the same stack with a layer of HfO₂, less this stack's.", "check_against_measurements": "This method missed its check: for six elements, differences between mean shifts were 0.32 V off, where 0.25 was allowed and predicting no change gives 0.44. That supports a large change's direction, and not its size. The other quantities are unchecked.", "limits": "There is no silicon channel, gate metal or fixed charge, and the layer was put at the interface by hand. The potentials have no explicit long-range electrostatics. PET-MAD's energies favour large dipoles more than r²SCAN's do, so it probably exaggerates differences between layers. The slab's free faces can set its gap. The melt's height is fixed by an assumed volume for each oxide, which the added thickness mostly repeats.", "note": "This is one small glass. Its step scatters from glass to glass by 0.6 to 1.2 V, depending on the layer, so only the mean of many is a prediction. A state's shares are as the DFT code divides it among the atoms, and another division would give other shares.", "zero_of_the_shifts": "The blank only adds HfO₂ to HfO₂, which should shift nothing, yet its vacuum step lies 0.26 ± 0.05 V from that of the stack with no layer, for an unknown cause. So the zero of these shifts is unsure by about that much, and those from the blank were mostly more negative than the measured ones.", "threshold_shift_of_all_cells_V": {"mean": -0.267, "standard_error": 0.081, "cells": 128, "mean_from_the_stack_with_no_layer": -0.003}, "r2SCAN": {"vacuum_step_hafnia_less_silica_eV": -0.324, "slab_gap_eV": 4.009, "highest_filled_state_shares": {"O": 0.96, "Si": 0.0, "Hf": 0.03, "Mg": 0.0, "Ta": 0.0}, "lowest_empty_state_shares": {"O": 0.34, "Si": 0.03, "Hf": 0.06, "Mg": 0.01, "Ta": 0.56}, "threshold_shift_V": -1.046, "largest_force_left_eV_per_angstrom": 0.051, "dopants": {"Mg": {"effective_coordination_number": 4.43, "oxygen_bond_angstrom": 2.059, "share_of_its_oxygens_on_Si": 0.71, "share_of_its_oxygens_on_Hf": 0.46}, "Ta": {"effective_coordination_number": 4.48, "oxygen_bond_angstrom": 1.909, "share_of_its_oxygens_on_Si": 0.3, "share_of_its_oxygens_on_Hf": 0.7}}, "Si_O_Si_bridges": 40, "oxygens_on_one_Si": 16, "O_O_bonds": 0}, "structure_from_the_learned_potentials": {"cell_angstrom": [10.5, 10.5, 29.0], "elements": "O O Si O O O O Si Si O O Si O O O Si O O Si Si Si O O Si O O O Si O O Si Si O O O O O Si Si O O O Si Si O O Si O O Si O O O O O O O O O Si O Si Si O O O O Si Si O O Si Hf O O O Hf Hf O O O Hf O Hf O Hf Hf O O Hf Hf O O O O Hf O O O O Hf Hf O Hf Hf O O O O O O O O O Hf Hf Hf Hf O O O O O Hf O O Hf O O O O Hf O O O Hf Hf O O O Hf O O O O O O O O Mg Ta O Mg O O Mg O O Mg Mg Ta Mg O", "tags": "1000101110101100011011011111001100111011010100010001010111100101000010001122121211112122222221222112121221121122111212221221111111121222112212211111111111111111111", "positions_angstrom": [[8.767, 0.99, 11.687], [0.514, 7.755, 8.268], [7.578, 5.099, 6.307], [5.448, 2.96, 7.661], [10.438, 9.622, 10.943], [6.96, 9.418, 6.09], [2.18, 6.239, 15.668], [1.137, 3.798, 12.62], [3.417, 0.116, 9.714], [1.35, 4.02, 5.723], [1.558, 10.316, 13.532], [0.034, 3.964, 6.707], [2.001, 4.016, 11.269], [4.45, 7.566, 17.549], [3.249, 5.728, 5.953], [6.077, 6.374, 8.561], [7.47, 6.648, 5.733], [10.068, 6.195, 10.157], [9.231, 0.027, 10.392], [3.808, 7.034, 6.717], [7.187, 1.016, 12.17], [6.459, 1.466, 10.757], [5.039, 7.69, 5.888], [6.231, 0.641, 16.738], [1.66, 4.144, 14.127], [7.808, 9.641, 10.215], [6.49, 10.042, 12.369], [4.73, 7.0, 11.285], [6.71, 7.757, 7.994], [0.316, 5.029, 7.899], [6.431, 0.047, 9.958], [5.29, 7.661, 14.208], [4.504, 6.445, 8.091], [2.979, 3.756, 7.794], [7.545, 0.692, 17.687], [2.473, 0.187, 11.056], [10.334, 4.743, 12.389], [4.164, 3.02, 8.618], [10.056, 6.3, 11.825], [3.827, 1.074, 12.873], [4.05, 3.232, 5.47], [2.107, 6.012, 9.545], [5.555, 2.891, 6.055], [2.205, 0.912, 12.537], [9.461, 0.794, 8.901], [3.743, 1.508, 9.027], [9.966, 0.881, 7.371], [3.648, 8.199, 11.166], [0.534, 10.145, 7.059], [2.902, 4.169, 6.203], [2.411, 9.718, 8.798], [5.87, 6.569, 10.162], [6.595, 4.036, 5.543], [6.652, 1.942, 13.371], [0.008, 2.388, 7.095], [6.633, 10.325, 15.404], [4.883, 9.995, 10.102], [0.745, 7.365, 12.263], [0.861, 8.932, 15.741], [0.559, 6.25, 8.909], [9.084, 4.483, 6.141], [7.78, 9.172, 15.13], [1.488, 8.949, 7.713], [4.202, 4.028, 9.867], [8.576, 0.774, 6.561], [6.12, 1.372, 5.88], [6.996, 5.216, 7.842], [7.029, 0.372, 6.816], [2.999, 4.96, 10.481], [2.605, 8.134, 6.827], [6.599, 0.377, 8.44], [6.583, 7.89, 6.369], [0.711, 3.85, 16.021], [4.867, 6.311, 14.954], [6.528, 5.611, 23.522], [1.609, 0.363, 21.716], [3.86, 2.279, 17.456], [2.72, 9.11, 21.998], [10.032, 0.459, 18.027], [9.385, 3.861, 21.517], [7.783, 5.449, 19.868], [1.338, 3.794, 19.498], [4.997, 2.557, 19.019], [6.221, 4.008, 19.645], [4.085, 2.113, 23.486], [5.304, 5.872, 16.989], [0.133, 0.359, 23.103], [4.139, 0.363, 21.522], [9.334, 2.112, 23.477], [2.722, 2.112, 22.006], [7.97, 5.61, 21.994], [9.332, 5.615, 23.473], [6.529, 9.106, 23.522], [2.475, 2.087, 19.893], [1.276, 2.111, 23.53], [5.384, 0.357, 23.107], [4.136, 3.86, 21.523], [2.797, 9.028, 19.907], [2.214, 0.674, 17.629], [6.855, 3.858, 21.715], [3.652, 7.304, 19.277], [5.383, 7.358, 23.1], [10.178, 5.752, 16.256], [5.383, 3.859, 23.108], [7.971, 2.11, 22.0], [10.425, 5.225, 19.303], [7.208, 6.185, 16.945], [1.606, 3.861, 21.716], [2.376, 5.729, 19.94], [8.762, 9.415, 13.873], [9.383, 7.359, 21.511], [6.856, 0.359, 21.712], [0.007, 2.277, 19.57], [1.758, 7.337, 18.172], [8.803, 2.154, 18.392], [0.131, 3.86, 23.105], [1.621, 0.389, 15.7], [2.72, 5.612, 22.0], [1.275, 5.613, 23.524], [9.387, 0.364, 21.515], [6.856, 7.941, 14.584], [4.134, 7.358, 21.516], [6.528, 2.107, 23.526], [8.889, 9.307, 18.398], [7.536, 2.119, 19.966], [0.13, 9.167, 19.678], [1.159, 0.465, 19.355], [0.48, 1.932, 15.524], [5.032, 0.325, 17.756], [5.035, 5.556, 19.058], [9.571, 7.353, 18.283], [0.131, 7.36, 23.097], [7.521, 9.371, 19.786], [1.602, 7.361, 21.705], [4.086, 9.108, 23.472], [7.97, 9.109, 21.992], [8.663, 5.391, 17.97], [3.335, 1.479, 15.403], [6.854, 7.36, 21.705], [1.277, 9.107, 23.522], [0.449, 7.141, 19.786], [9.335, 9.111, 23.468], [4.084, 5.613, 23.478], [7.345, 3.723, 18.02], [5.664, 7.373, 12.561], [8.672, 6.87, 12.273], [5.709, 2.068, 16.079], [4.22, 4.161, 16.581], [4.476, 3.673, 13.776], [6.155, 0.513, 19.621], [0.919, 7.2, 16.485], [9.634, 3.579, 17.23], [3.438, 4.988, 14.765], [3.81, 5.731, 11.638], [1.178, 2.149, 12.545], [1.682, 8.502, 10.951], [1.937, 3.53, 17.57], [8.507, 8.869, 16.495], [7.531, 8.314, 12.543], [4.535, 9.641, 12.412], [4.916, 2.052, 14.246], [10.483, 9.084, 13.088], [4.3, 8.885, 14.174]]}, "structure_after_r2SCAN": {"cell_angstrom": [10.5, 10.5, 29.0], "elements": "O O Si O O O O Si Si O O Si O O O Si O O Si Si Si O O Si O O O Si O O Si Si O O O O O Si Si O O O Si Si O O Si O O Si O O O O O O O O O Si O Si Si O O O O Si Si O O Si Hf O O O Hf Hf O O O Hf O Hf O Hf Hf O O Hf Hf O O O O Hf O O O O Hf Hf O Hf Hf O O O O O O O O O Hf Hf Hf Hf O O O O O Hf O O Hf O O O O Hf O O O Hf Hf O O O Hf O O O O O O O O Mg Ta O Mg O O Mg O O Mg Mg Ta Mg O", "tags": "1000101110101100011011011111001100111011010100010001010111100101000010001122121211112122222221222112121221121122111212221221111111121222112212211111111111111111111", "positions_angstrom": [[8.803, 0.965, 11.664], [0.514, 7.755, 8.268], [7.578, 5.099, 6.307], [5.448, 2.96, 7.661], [10.489, 9.611, 10.917], [6.96, 9.418, 6.09], [2.162, 5.966, 15.897], [1.222, 3.816, 12.597], [3.436, 0.108, 9.712], [1.35, 4.02, 5.723], [1.623, 10.359, 13.563], [0.034, 3.964, 6.707], [2.005, 4.017, 11.19], [4.689, 7.615, 17.492], [3.249, 5.728, 5.953], [6.077, 6.374, 8.561], [7.47, 6.648, 5.733], [10.109, 6.189, 10.182], [9.266, 0.0, 10.381], [3.808, 7.034, 6.717], [7.227, 0.988, 12.152], [6.489, 1.441, 10.746], [5.039, 7.69, 5.888], [6.388, 0.706, 16.75], [1.827, 4.183, 14.059], [7.848, 9.617, 10.178], [6.514, 10.006, 12.306], [4.766, 6.985, 11.308], [6.71, 7.757, 7.994], [0.316, 5.029, 7.899], [6.459, 0.015, 9.959], [5.346, 7.66, 14.217], [4.504, 6.445, 8.091], [2.979, 3.756, 7.794], [7.76, 0.8, 17.613], [2.536, 0.171, 11.085], [10.407, 4.754, 12.417], [4.164, 3.02, 8.618], [10.111, 6.3, 11.855], [3.885, 1.113, 12.896], [4.05, 3.232, 5.47], [2.129, 6.037, 9.509], [5.555, 2.891, 6.055], [2.273, 0.94, 12.557], [9.461, 0.794, 8.901], [3.743, 1.508, 9.027], [9.966, 0.881, 7.371], [3.701, 8.201, 11.202], [0.534, 10.145, 7.059], [2.902, 4.169, 6.203], [2.411, 9.718, 8.798], [5.886, 6.569, 10.162], [6.595, 4.036, 5.543], [6.734, 1.891, 13.374], [0.008, 2.388, 7.095], [6.7, 10.346, 15.417], [4.9, 9.977, 10.063], [0.798, 7.372, 12.28], [1.026, 8.921, 15.716], [0.559, 6.25, 8.909], [9.084, 4.483, 6.141], [7.842, 9.201, 15.115], [1.488, 8.949, 7.713], [4.233, 4.046, 9.848], [8.576, 0.774, 6.561], [6.12, 1.372, 5.88], [6.996, 5.216, 7.842], [7.029, 0.372, 6.816], [3.015, 4.978, 10.443], [2.605, 8.134, 6.827], [6.599, 0.377, 8.44], [6.583, 7.89, 6.369], [0.909, 4.054, 16.018], [4.947, 6.323, 14.998], [6.826, 5.739, 23.493], [1.907, 0.491, 21.687], [4.004, 2.345, 17.575], [3.018, 9.238, 21.969], [10.251, 0.564, 17.966], [9.684, 3.99, 21.489], [8.019, 5.574, 19.838], [1.496, 3.922, 19.497], [5.268, 2.621, 19.048], [6.459, 4.111, 19.651], [4.384, 2.241, 23.458], [5.527, 5.895, 16.998], [0.432, 0.488, 23.074], [4.437, 0.492, 21.493], [9.633, 2.241, 23.449], [3.021, 2.241, 21.978], [8.268, 5.738, 21.965], [9.631, 5.744, 23.445], [6.828, 9.234, 23.494], [2.722, 2.225, 19.836], [1.575, 2.239, 23.501], [5.683, 0.485, 23.078], [4.435, 3.988, 21.494], [3.016, 9.109, 19.894], [2.391, 0.732, 17.662], [7.154, 3.986, 21.686], [3.906, 7.404, 19.225], [5.681, 7.486, 23.072], [10.2, 5.85, 16.166], [5.682, 3.987, 23.079], [8.27, 2.238, 21.971], [10.66, 5.422, 19.256], [7.399, 6.349, 16.965], [1.904, 3.989, 21.688], [2.62, 5.849, 19.914], [8.795, 9.437, 13.832], [9.682, 7.488, 21.482], [7.154, 0.487, 21.684], [0.204, 2.372, 19.553], [2.022, 7.488, 18.129], [9.015, 2.254, 18.335], [0.429, 3.989, 23.077], [1.744, 0.479, 15.752], [3.018, 5.741, 21.972], [1.574, 5.741, 23.495], [9.686, 0.493, 21.486], [6.907, 7.971, 14.585], [4.432, 7.486, 21.488], [6.827, 2.235, 23.498], [9.118, 9.419, 18.319], [7.805, 2.247, 19.935], [0.33, 9.287, 19.643], [1.346, 0.59, 19.37], [0.715, 2.074, 15.549], [5.236, 0.382, 17.817], [5.258, 5.64, 19.056], [9.96, 7.495, 18.104], [0.429, 7.488, 23.069], [7.809, 9.501, 19.746], [1.901, 7.489, 21.677], [4.384, 9.237, 23.444], [8.268, 9.238, 21.964], [8.855, 5.497, 17.932], [3.49, 1.484, 15.461], [7.152, 7.488, 21.676], [1.576, 9.236, 23.494], [0.77, 7.308, 19.764], [9.633, 9.239, 23.439], [4.382, 5.741, 23.449], [7.527, 3.856, 17.974], [5.714, 7.308, 12.585], [8.725, 6.851, 12.316], [5.87, 2.12, 16.085], [4.408, 4.174, 16.654], [4.626, 3.7, 13.833], [6.377, 0.661, 19.629], [0.981, 7.25, 16.558], [9.864, 3.707, 17.267], [3.567, 4.973, 14.858], [3.814, 5.732, 11.618], [1.243, 2.169, 12.519], [1.73, 8.507, 10.983], [2.096, 3.608, 17.6], [8.635, 8.938, 16.45], [7.576, 8.286, 12.55], [4.553, 9.663, 12.419], [5.024, 2.065, 14.29], [10.564, 9.084, 13.169], [4.338, 8.866, 14.156]]}, "run_times": ["melt and quench of 2 cells with the learned potential PET-MAD, 64 runs (163 atoms): 2,509 to 5,820 s each on 4 vCPUs (AMD EPYC, Intel Xeon).", "r²SCAN relaxation, 128 runs (163 atoms): 96 to 949 s each on 16 vCPUs (AMD EPYC, Intel Xeon).", "HSE06 single point, 4 runs (163 atoms): 372 to 1,101 s each on 16 vCPUs (AMD EPYC, Intel Xeon)."]}